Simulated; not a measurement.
{"formula": "PbUF6", "space_group": "Cmme", "property": "refractive index and optical absorption", "method": {"name": "r²SCAN+U by independent particles, moved to HSE06's gap, without excitons, local fields, phonons or spin–orbit coupling", "program": "dft", "known_error": "We have no test on magnets, and in our tests on 54 other crystals with direct gaps over 1.2 eV, it missed the refractive index measured below the gap by 3% on average."}, "notes": ["Spin–orbit coupling, which is left out, splits a partly filled f shell, and may change the gap and this spectrum markedly.", "The onsets share the error of HSE06's gap. We have no test on such magnets, and in our tests on four magnetic dioxides of actinides HSE06 missed the measured gap by 0.3 eV on average.", "Coordinates of k are in the reciprocal axes of the conventional cell.", "The remaining notes are on the crystal's structure and ground state.", "The ground state's moments on uranium are the spins alone, without the orbital moments that spin–orbit coupling brings. The real moments on uranium, and their order, may be quite different, or they may vanish.", "Without spin–orbit coupling, the gap in r²SCAN+U of a compound of Pb, Bi or Po can be far wider than the real one, as it is in PbTe and Bi₂Te₃.", "With spin–orbit coupling a gap in r²SCAN+U is usually too narrow, so it needn't be nearer the real one than the gap without.", "r²SCAN+U can choose the wrong magnetic order, or give one to a crystal that really has none."], "caution": "The crystal's structure or ground state is in some doubt; see the notes after the results.", "values": {"refractive_index_at_long_wavelengths": 1.66, "electronic_permittivity": 2.75, "refractive_index_at_589_nm": 1.68, "refractive_index_at_589_nm_by_polarisation": {"along a": 1.67, "along b": 1.68, "along c": 1.67}, "birefringence_at_long_wavelengths": 0.009, "birefringence_at_589_nm": 0.01, "abbe_number": 48, "onset_of_direct_absorption_at_1_per_μm_eV": 3.42, "onset_above_band_gap_eV": 0.05, "onset_of_direct_absorption_at_10_per_μm_eV": 6.38, "direct_absorption_at_589_nm_per_μm": 0, "efficiency_of_an_ideal_solar_cell_0.5_μm_thick_by_direct_absorption_percent": 0.6}, "structure": {"cell": {"a": 8.009, "b": 11.589, "c": 5.544}, "sites": [["Pb", "4g", 0, 0.25, 0.4807], ["U", "4a", 0.25, 0, 0], ["F", "8m", 0, 0.0778, 0.1682], ["F", "16o", 0.1843, 0.1327, 0.7303]], "relaxed_in": "r²SCAN+U (U = 1 eV on uranium)", "starting_structure": "a guess, made by putting other elements into another crystal's structure, and relaxing or resizing it with learned potentials"}, "ground_state": {"method": "r²SCAN+U", "program": "dft", "energy_above_hull_meV_per_atom": 0, "magnetic_order": "antiferromagnetic", "kind_of_order_is_decided_in_this_method": false}, "notes_on_the_results": {"notes": ["Every transition is moved up by 1.53 eV, which makes the least direct gap 3.38 eV, as in HSE06. That is also its band gap, to within 0.02 eV.", "The transition across r²SCAN+U's least direct gap, at a point near k = (0.07, 1, 0.33), is forbidden or nearly so: its Kane energy 2|p|²/m is under 0.01 eV. No transition at that point up to 3.0 eV higher has a mean Kane energy of 1 eV.", "The polarisations' onsets lie close together: their spread, from where one reaches 1 per μm to where all do, is 0.03 eV.", "Up to 10 eV, the mean ε₂, smoothed by 0.1 eV, has peaks of 0.54 at 6.4 eV, 1.7 at 7.6 eV and 4.6 at 9.4 eV.", "In a magnet one shift for all transitions is crude, and those within an ion's own shell, which colour many such crystals, are missing. Its magnetic order, with its orbitals, has less symmetry than the given structure, and so adds to any difference between polarisations. Domains, or warmth, would average that part out. With Pb and uranium, spin–orbit coupling could lower the edge by anything from almost nothing to about 1.2 eV, and no value from this spectrum is corrected for that. If p, d or f levels of Pb and uranium form a band edge, spin–orbit coupling mixes them, which can brighten a weak or forbidden transition, though not one that parity forbids. r²SCAN+U misplaces the f levels of uranium, so the transitions from or to them are unreliable.", "The remaining notes are on the crystal's structure and ground state.", "The magnetic order is undecided, since the lowest states are too close to rank with confidence.", "The gap depends on the order: in r²SCAN+U and on the same k-points, another state, with a net moment of 2.0 μB per formula unit, has a gap that is 0.10 eV narrower."]}, "run_times": {"this_property": ["HSE06 single point with band energies, 2 runs (16 atoms, 36 k-points, bands at 5 k-points, spin-polarised): 8.2 to 20 min each on 16 vCPUs (Intel Xeon).", "PBEsol+U single point, 3 runs (16 atoms, 12 k-points, spin-polarised): 25 to 82 s each on 4 vCPUs (Intel Xeon), summing to 2.3 min.", "PBEsol+U search for the lowest filling of the orbitals (16 atoms, 12 k-points, spin-polarised, light settings): 4.5 min on 4 vCPUs (Intel Xeon).", "r²SCAN+U single point with independent-particle optics, 2 runs (16 atoms, 160 k-points, spin-polarised): 2.4 min (1 k-point for the optics, 49 empty bands) and 20 min (77 empty bands, k·p interpolation between the k-points) on 16 vCPUs (Intel Xeon).", "Together these used 14 vCPU-hours."]}}